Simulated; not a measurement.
{"formula": "Ni5Ge3", "space_group": "C2/c", "property": "electric field gradients and quadrupole couplings", "method": {"name": "r²SCAN", "program": "our DFT code", "known_error": "In our tests on 74 crystals, 83 quadrupole couplings of various elements lay typically 10% from the measured ones, and within 25% four times in five, though small ones can be far off."}, "notes": ["The gradients are for atoms at rest. Vzz is the tensor's principal value of largest size. A coupling is the size of eQVzz/h, for the isotope's tabulated quadrupole moment Q (Stone, IAEA, INDC(NDS)-0833, 2021). A site's number counts its element's sites in the structure's order."], "caution": "Some of these results are doubtful; see the notes after them.", "values": {"sites": {"Ni1": {"Vzz_1e21_V_per_m2": -2.47, "asymmetry": 0.5, "isotope": "61Ni", "quadrupole_coupling_size_MHz": 9.66, "highest_NQR_line_MHz": 5.03}, "Ni2": {"Vzz_1e21_V_per_m2": -2.08, "asymmetry": 0.32, "isotope": "61Ni", "quadrupole_coupling_size_MHz": 8.16, "highest_NQR_line_MHz": 4.15}, "Ni3": {"Vzz_1e21_V_per_m2": 0.91, "asymmetry": 0.5, "isotope": "61Ni", "quadrupole_coupling_size_MHz": 3.57, "highest_NQR_line_MHz": 1.86}, "Ge1": {"Vzz_1e21_V_per_m2": -9.78, "asymmetry": 0.11, "Vzz_axis": "at 33° to its shortest bond (to Ni)", "isotope": "73Ge", "quadrupole_coupling_size_MHz": 46.3, "highest_NQR_line_MHz": 7.72}, "Ge2": {"Vzz_1e21_V_per_m2": -11.7, "asymmetry": 0.34, "Vzz_axis": "at 35° to its shortest bond (to Ni)", "isotope": "73Ge", "quadrupole_coupling_size_MHz": 55.5, "highest_NQR_line_MHz": 9.16}}}, "structure": {"cell": {"a": 10.722, "b": 6.674, "c": 6.308, "beta": 120.88}, "sites": [["Ni", "4c", 0.25, 0.25, 0], ["Ni", "8f", 0.0728, 0.2438, 0.1454], ["Ni", "8f", 0.174, 0.4135, 0.586], ["Ge", "4e", 0, 0.6032, 0.25], ["Ge", "8f", 0.1509, 0.0662, 0.5489]], "relaxed_in": "r²SCAN", "starting_structure": "a calculated one from the Materials Project"}, "ground_state": {"method": "r²SCAN", "program": "our DFT code", "energy_above_hull_meV_per_atom": 0, "magnetic_order": "none"}, "notes_on_the_results": {"notes": ["By Löwdin's projections, Ge1's p orbital along the axis of Vzz holds 1.13 electrons, and the two across it 1.00 each on average; Ge2's p orbital along the axis of Vzz holds 1.14 electrons, and the two across it 0.96 each on average. These counts move charge from anions to cations, so they compare only between sites with like neighbours, and to about 0.03 electron. So small an imbalance says little about the gradient.", "The gradient at Ni1, Ni2 and Ni3 is less sure than the known error says. In our repeats of gradients over 0.3 × 10²¹ V/m² that passed our other checks, our DFT code's and VASP's sizes differed by over a quarter at 17 of 48 sites of Ni and 12 of 44 of Ir, against 4% of all others.", "At Ni1, Ni2 and Ni3, a coarser mesh of k-points may change the gradient by up to a quarter, or by 0.04 × 10²¹ V/m² where it is small.", "The remaining notes are on the crystal's structure and ground state.", "The crystal's relaxation began in space group C2 with 16 atoms in the primitive cell, and ended within 0.03 Å of the higher symmetry of space group C2/c."]}, "run_times": {"this_property": ["Our DFT code, r²SCAN single point with electric field gradients, 2 runs (16 atoms): 32 s (480 k-points) and 36 s (960 k-points) on 16 vCPUs (AMD EPYC).", "Our DFT code, r²SCAN single point (16 atoms, 480 k-points): 32 s on 16 vCPUs (AMD EPYC).", "Together these used 27 vCPU-minutes."]}}